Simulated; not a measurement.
{"formula": "Y2Si2O7", "space_group": "P2_1/m", "property": "point defect", "of": {"defect": "interstitial O"}, "method": {"name": "HSE06 supercell at one k-point, with the atoms held where r²SCAN left them after a search in PBEsol, and corrected for its size", "program": "VASP 6.6.1, with our DFT code for the band gap and the permittivities, and pydefect 0.10.1 for the correction", "known_error": "This sort of defect wasn't checked systematically, but donors' levels deeper than 0.1 eV were 0.3 eV from measured ones on average, and anion vacancies' 0.5 eV."}, "notes": ["Charges from +2 to −2 were calculated, in a supercell of 66 atoms whose images lie 9.5 Å apart. There, at one mean-value k-point, away from Γ, VASP relaxed 17 defect structures with PBEsol, and then, with r²SCAN, the best at each charge that the defect held. A relaxation stops, often at its first step in the second functional, once it is predicted to gain under 4 meV more in the first or 8 meV in the second, and that gain is counted. One that runs out of steps may have up to 50 meV left. The size correction (after Kumagai and Oba) uses a static permittivity of 8.8 to 10.1 by axis.", "Each charge's spin was chosen at a k-point that splits degenerate levels, and in PBEsol unless another came close there, so a higher one may be the true one. Only its likeliest places were calculated, so a lower one may have been missed. Only the nearest neighbours are listed, so longer bonds may be left out.", "The remaining notes are on the crystal's structure and ground state.", "A real form can lie above another if it is made at high pressure or temperature. DFT can also misrank two forms, as r²SCAN puts rutile above anatase, and hcp Co above bcc.", "The gap in r²SCAN is typically 20 to 30% too narrow, by our tests."], "caution": "Some of these results are doubtful; see the notes after them.", "structure": {"cell": {"a": 5.039, "b": 8.074, "c": 7.342, "beta": 108.82}, "sites": [["Y", "4f", 0.2296, 0.0079, 0.2521], ["Si", "2e", 0.1532, 0.25, 0.5732], ["Si", "2e", 0.7131, 0.25, 0.1326], ["O", "2e", 0.4279, 0.25, 0.1856], ["O", "2e", 0.9288, 0.25, 0.6872], ["O", "2e", 0.9897, 0.25, 0.3354], ["O", "4f", 0.2173, 0.5847, 0.9663], ["O", "4f", 0.3305, 0.0805, 0.5934]], "relaxed_in": "r²SCAN", "starting_structure": "a calculated one from the Materials Project"}, "values": {"host_band_gap_eV": 7.07, "stable_charges": [2, 1, 0, -2], "transition_levels": [{"charges": "+2/+1", "above_valence_band_eV": 0.32, "below_conduction_band_eV": 6.75}, {"charges": "+1/0", "above_valence_band_eV": 0.97, "below_conduction_band_eV": 6.1}, {"charges": "0/-2", "above_valence_band_eV": 2.35, "below_conduction_band_eV": 4.72}]}, "ground_state": {"method": "r²SCAN", "program": "our DFT code", "energy_above_hull_meV_per_atom": 6, "magnetic_order": "none"}, "notes_on_the_results": {"notes": ["VASP then ran HSE06 on five of the defect's structures and on the perfect cell, with the atoms held. Those are the states that were stable in r²SCAN or might become so, and the hybrid hasn't tested any other charge. The valence-band top is the perfect cell's highest level, moved by r²SCAN's step from its k-point to the true top, and the gap of 7.1 eV is HSE06's by our DFT code.", "As the Fermi level rises through the gap, the defect's charge goes from +2 to +1, then 0, then −2. (+2/+1) lies 0.32 eV above the valence-band top and 6.75 eV below the conduction-band bottom. (+1/0) lies 0.97 eV above the valence-band top and 6.10 eV below the conduction-band bottom. (0/−2) lies 2.35 eV above the valence-band top and 4.72 eV below the conduction-band bottom. It takes more than one electron at once (negative U), and there the charge −1 lies 0.33 eV higher.", "Counting from the valence-band top, the study from r²SCAN's energies, in the same gap, has (+2/+1) at 0.14 eV; (+1/0) at 1.10 eV; (0/−2) at 2.31 eV.", "At a charge of −2, it has 2 Si at 1.75 Å and 2 Y at 2.49 to 2.52 Å. At a charge of 0, it has 1 O at 1.52 Å. At a charge of +1, with one unpaired electron and 56% of the atoms' spin on one O, it has 1 O at 1.39 Å. At a charge of +2, it has 2 O at 1.47 to 1.53 Å.", "At a charge of +1, HSE06 leaves a force of 1.7 eV/Å, net of any in the perfect cell, on an atom, so that state might gain up to some tenths of an eV by relaxing.", "In the study in r²SCAN, the last hole at a charge of +2 and +1 is bound hardly more deeply, if at all, than one that traps itself in the perfect crystal, which gains 1.05 eV with its self-interaction avoided. So it may belong or pass to the host, and those charges may not be stable. HSE06 often makes so wide a gap too narrow, by a few tenths of an eV or, in the widest, by over 2 eV, so levels may lie further from one edge or both than is given, and one just inside the true gap may be missed.", "The remaining notes are on the crystal's structure and ground state.", "The crystal lies 6 meV per atom above another structure of this formula, a measured one (COD 2013549) in space group C2/m."]}, "run_times": {"this_property": ["Our DFT code, r²SCAN single point (22 atoms, 36 k-points): 6 s on 4 vCPUs (AMD EPYC 9R45).", "Our DFT code, HSE06 single point with band energies (22 atoms, 24 k-points, bands at 1 k-point): 43 s on 16 vCPUs (AMD EPYC).", "Our DFT code, r²SCAN single point with band energies (22 atoms, 72 k-points, bands at 4 k-points): 31 s on 4 vCPUs (Intel Xeon Platinum 8259CL).", "Our DFT code, r²SCAN DFPT Γ-point phonons, permittivity and Born charges with their ground state (22 atoms, 36 k-points, further k-points of its own for the field's response): 3.3 min on 4 vCPUs (Intel Xeon Platinum 8259CL).", "pydefect, finite-size charge corrections, 20 runs: 2 to 3 s each on 4 vCPUs (AMD EPYC), summing to 59 s.", "Its runs, timed or not, include those on the perfect crystal, and the semilocal search for the defect's structures."]}}